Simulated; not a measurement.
{"formula": "ZrVO4", "space_group": "P2/c", "property": "electric field gradients and quadrupole couplings", "method": {"name": "r²SCAN+U (U = 1 eV on V)", "program": "dft", "known_error": "In our tests on 74 crystals, none a known magnet or with a U, 83 quadrupole couplings lay typically 10% from the measured ones, but small ones can be far off, and in four salts with nearly degenerate d orbitals Fe's Mössbauer splittings were mostly 1.6 to 3 times too large."}, "notes": ["The gradients are for atoms at rest. Vzz is the tensor's principal value of largest size. A coupling is the size of eQVzz/h, for the isotope's tabulated quadrupole moment Q (Stone, IAEA, INDC(NDS)-0833, 2021). A site's number counts its element's sites in the structure's order.", "The gradients are those of the magnetic state, whose order, uneven filling of the orbitals or slight distortion can give a site a gradient or an asymmetry that the structure's symmetry forbids. Where it makes a site's atoms differ, the largest is given. An NQR line leaves out the hyperfine field of that order, which would split it.", "The remaining notes are on the crystal's structure and ground state.", "r²SCAN+U can choose the wrong magnetic order, or give one to a crystal that really has none.", "A U can give moments to a compound with one d electron that really has none, as it does the metal SrVO₃, and VO₂, whose ions really pair."], "caution": "The crystal's structure or ground state is in some doubt; see the notes after the results.", "structure": {"cell": {"a": 4.865, "b": 5.153, "c": 5.022, "beta": 97}, "sites": [["Zr", "2e", 0, 0.2387, 0.25], ["V", "2f", 0.5, 0.6963, 0.25], ["O", "4g", 0.2377, 0.0811, 0.5958], ["O", "4g", 0.2548, 0.4345, 0.9836]], "relaxed_in": "r²SCAN+U (U = 1 eV on V)", "starting_structure": "a calculated one from the Alexandria database"}, "values": {"sites": {"Zr": {"Vzz_1e21_V_per_m2": -7.09, "asymmetry": 0.61, "isotope": "91Zr", "quadrupole_coupling_size_MHz": 30.2, "highest_NQR_line_MHz": 8.5}, "V": {"Vzz_1e21_V_per_m2": 4.85, "asymmetry": 0.48, "Vzz_axis": "at 71° to its shortest bond (to O)", "isotope": "51V", "quadrupole_coupling_size_MHz": 6.1, "highest_NQR_line_MHz": 1.28}, "O1": {"Vzz_1e21_V_per_m2": 2.45, "asymmetry": 0.53, "isotope": "17O", "quadrupole_coupling_size_MHz": 1.52, "highest_NQR_line_MHz": 0.433}, "O2": {"Vzz_1e21_V_per_m2": 2.36, "asymmetry": 0.45, "isotope": "17O", "quadrupole_coupling_size_MHz": 1.46, "highest_NQR_line_MHz": 0.422}}}, "ground_state": {"method": "r²SCAN+U", "program": "dft", "energy_above_hull_meV_per_atom": 2, "magnetic_order": "antiferromagnetic"}, "notes_on_the_results": {"notes": ["By Löwdin's projections, V's d orbitals hold 3.16 electrons, and dxy + dx²−y² − (dxz + dyz)/2 − dz² is +0.49, with z along the axis of Vzz. These counts move charge from anions to cations, so they compare only between sites with like neighbours, and to about 0.03 electron. A positive imbalance makes Vzz more positive, but uneven p orbitals, which aren't counted, often outweigh it.", "The remaining notes are on the crystal's structure and ground state.", "The electrons with a U may settle in several states, and this is the lowest that a search found in this cell."]}, "run_times": {"this_property": ["r²SCAN+U single point with electric field gradients (24 atoms, 144 k-points, spin-polarised): 19 s on 16 vCPUs (AMD EPYC).", "r²SCAN+U single point (24 atoms, 144 k-points, spin-polarised): 24 s on 16 vCPUs (AMD EPYC).", "Together these used 11 vCPU-minutes."]}}